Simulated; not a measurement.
{"series": "Adatoms on bare GaN(10-10)", "what_changes": "the adatom", "about": "These values are gathered from the members' own records, and the series may have further members that aren't given here. A pair of members is compared in the methods that have both. The methods disagree on it if two put it in opposite orders, each by more than any stated margin, and it's otherwise too close to tell if one is within that margin. Signs are counted likewise. A percentage is null where the mean size is within the margin. Agreement between methods doesn't show that they're right.", "quantities": [{"quantity": "barrier for hopping, in the easiest direction, in eV", "methods_and_checks": ["Plane-wave PAW in the DFT code. Sites and paths were searched on a learned potential that was corrected to each member's first method, and were converged in every semilocal one, while any hybrid's values are single points. A barrier for hopping is the highest saddle on the lowest route that was found from the adatom's lowest site to a copy of it, less that site's energy. On flat faces, mostly of metals, r²SCAN+rVV10's barriers have a median error of 26% against 87 measurements, which misses our mark of 20%. Only 9 of them weren't on metals."], "members": [{"member": "H", "note": "Its own record lists a doubt.", "r²SCAN+rVV10": 2.062, "rev-vdW-DF2": 2.066, "PBEsol": 1.998, "HSE06": 2.16}, {"member": "C", "note": "Its own record lists a doubt, and the adatom is only metastable on the surface. A rearranged structure has an adsorption energy of -4.95 eV in r²SCAN+rVV10.", "r²SCAN+rVV10": 2.778, "rev-vdW-DF2": 2.533, "PBEsol": 2.395, "HSE06": 2.983}, {"member": "N", "note": "Its own record lists a doubt, and the adatom is only metastable on the surface. A rearranged structure has an adsorption energy of -3.21 eV in r²SCAN+rVV10.", "r²SCAN+rVV10": 1.601, "rev-vdW-DF2": 2.152, "PBEsol": 2.271, "HSE06": 1.616}, {"member": "O", "note": "Its own record lists a doubt.", "r²SCAN+rVV10": 1.082, "rev-vdW-DF2": 1.388, "PBEsol": 1.641, "HSE06": 1.241}, {"member": "F", "rev-vdW-DF2": 0.375, "PBEsol": 0.392}, {"member": "Na", "note": "Its own record lists a doubt.", "r²SCAN+rVV10": 0.117, "rev-vdW-DF2": 0.114, "PBEsol": 0.099, "HSE06": 0.163}, {"member": "Mg", "note": "Its own record lists a doubt, and the adatom is only metastable on the surface. A rearranged structure has an adsorption energy of -2.79 eV in r²SCAN+rVV10.", "r²SCAN+rVV10": 0.297, "rev-vdW-DF2": 0.233, "PBEsol": 0.234, "HSE06": 0.396}, {"member": "Al", "note": "Its own record lists a doubt, and the adatom is only metastable on the surface. A rearranged structure has an adsorption energy of -4.78 eV in r²SCAN+rVV10.", "r²SCAN+rVV10": 0.286, "rev-vdW-DF2": 0.352, "PBEsol": 0.311, "HSE06": 0.321}, {"member": "Si", "note": "Its own record lists a doubt, and the adatom is only metastable on the surface. A rearranged structure has an adsorption energy of -5.79 eV in r²SCAN+rVV10.", "r²SCAN+rVV10": 0.467, "rev-vdW-DF2": 0.412, "PBEsol": 0.298, "HSE06": 0.514}, {"member": "P", "note": "Its own record lists a doubt.", "r²SCAN+rVV10": 1.598, "rev-vdW-DF2": 1.235, "PBEsol": 1.178, "HSE06": 1.782}, {"member": "S", "note": "Its own record lists a doubt.", "r²SCAN+rVV10": 1.368, "rev-vdW-DF2": 1.576, "PBEsol": 1.717, "HSE06": 1.524}, {"member": "Ti", "note": "Its own record lists a doubt, and the adatom is only metastable on the surface. A rearranged structure has an adsorption energy of -6.04 eV in r²SCAN+rVV10.", "r²SCAN+rVV10": 0.893, "rev-vdW-DF2": 1.007, "HSE06": 0.675}, {"member": "V", "note": "Its own record lists a doubt, and the adatom is only metastable on the surface. A rearranged structure has an adsorption energy of -4.89 eV in r²SCAN+rVV10.", "r²SCAN+rVV10": 0.58, "rev-vdW-DF2": 0.809, "PBEsol": 0.883, "HSE06": 0.359}, {"member": "Cr", "note": "Its own record lists a doubt, and the adatom is only metastable on the surface. A rearranged structure has an adsorption energy of -2.85 eV in r²SCAN+rVV10.", "r²SCAN+rVV10": 0.387, "rev-vdW-DF2": 0.332, "PBEsol": 0.358, "HSE06": 0.497}, {"member": "Mn", "note": "Its own record lists a doubt, and the adatom is only metastable on the surface. A rearranged structure has an adsorption energy of -3.11 eV in r²SCAN+rVV10.", "rev-vdW-DF2": 0.38, "PBEsol": 0.375}, {"member": "Fe", "note": "Its own record lists a doubt, and the adatom is only metastable on the surface. A rearranged structure has an adsorption energy of -3.82 eV in r²SCAN+rVV10.", "r²SCAN+rVV10": 0.417, "rev-vdW-DF2": 0.288, "PBEsol": 0.269, "HSE06": 0.551}, {"member": "Cu", "note": "Its own record lists a doubt.", "r²SCAN+rVV10": 0.708, "rev-vdW-DF2": 0.52, "PBEsol": 0.607, "HSE06": 0.753}, {"member": "Zn", "note": "Its own record lists a doubt, and the adatom is only metastable on the surface.", "r²SCAN+rVV10": 0.687, "rev-vdW-DF2": 0.476, "PBEsol": 0.594, "HSE06": 0.621}, {"member": "Ga", "note": "Its own record lists a doubt.", "r²SCAN+rVV10": 0.47, "rev-vdW-DF2": 0.276, "PBEsol": 0.301, "HSE06": 0.486}, {"member": "Ge", "note": "Its own record lists a doubt, and the adatom is only metastable on the surface. A rearranged structure has an adsorption energy of -3.52 eV in r²SCAN+rVV10.", "r²SCAN+rVV10": 0.468, "rev-vdW-DF2": 0.472, "PBEsol": 0.482, "HSE06": 0.595}, {"member": "Y", "note": "Its own record lists a doubt, and the adatom is only metastable on the surface. A rearranged structure has an adsorption energy of -6.55 eV in r²SCAN+rVV10.", "r²SCAN+rVV10": 0.877, "rev-vdW-DF2": 0.897, "PBEsol": 0.966, "HSE06": 0.848}, {"member": "Zr", "note": "Its own record lists a doubt, and the adatom is only metastable on the surface. A rearranged structure has an adsorption energy of -7.21 eV in r²SCAN+rVV10.", "r²SCAN+rVV10": 1.291, "rev-vdW-DF2": 1.619, "PBEsol": 1.703, "HSE06": 1.284}, {"member": "Nb", "note": "Its own record lists a doubt, and the adatom is only metastable on the surface. A rearranged structure has an adsorption energy of -6.10 eV in r²SCAN+rVV10.", "r²SCAN+rVV10": 1.265, "rev-vdW-DF2": 1.574, "PBEsol": 1.603, "HSE06": 1.092}, {"member": "Ru", "note": "Its own record lists a doubt, and the adatom is only metastable on the surface. A rearranged structure has an adsorption energy of -3.09 eV in r²SCAN+rVV10.", "r²SCAN+rVV10": 0.178, "rev-vdW-DF2": 0.273, "PBEsol": 0.425, "HSE06": 0.087}, {"member": "Rh", "note": "Its own record lists a doubt.", "r²SCAN+rVV10": 0.175, "rev-vdW-DF2": 0.246, "PBEsol": 0.37, "HSE06": 0.017}, {"member": "Pd", "r²SCAN+rVV10": 0.458, "rev-vdW-DF2": 0.477, "PBEsol": 0.447, "HSE06": 0.515}, {"member": "Ag", "r²SCAN+rVV10": 0.346, "rev-vdW-DF2": 0.303, "PBEsol": 0.323, "HSE06": 0.408}, {"member": "In", "note": "Its own record lists a doubt.", "r²SCAN+rVV10": 0.32, "rev-vdW-DF2": 0.18, "PBEsol": 0.205, "HSE06": 0.355}, {"member": "Sn", "note": "Its own record lists a doubt.", "r²SCAN+rVV10": 0.418, "rev-vdW-DF2": 0.38, "PBEsol": 0.373, "HSE06": 0.548}, {"member": "Sb", "note": "Its own record lists a doubt.", "r²SCAN+rVV10": 0.912, "rev-vdW-DF2": 0.799, "PBEsol": 0.737, "HSE06": 0.997}, {"member": "Re", "note": "Its own record lists a doubt, and the adatom is only metastable on the surface. A rearranged structure has an adsorption energy of -3.54 eV in r²SCAN+rVV10.", "r²SCAN+rVV10": 0.665, "rev-vdW-DF2": 1.112, "PBEsol": 1.214, "HSE06": 0.457}, {"member": "Ir", "note": "Its own record lists a doubt.", "r²SCAN+rVV10": 0.876, "rev-vdW-DF2": 0.842, "PBEsol": 0.844, "HSE06": 0.793}, {"member": "Pt", "r²SCAN+rVV10": 0.868, "rev-vdW-DF2": 0.894, "PBEsol": 0.793, "HSE06": 0.923}, {"member": "Au", "r²SCAN+rVV10": 0.488, "rev-vdW-DF2": 0.394, "PBEsol": 0.453, "HSE06": 0.421}, {"member": "Pb", "note": "Its own record lists a doubt.", "r²SCAN+rVV10": 0.386, "rev-vdW-DF2": 0.34, "PBEsol": 0.346, "HSE06": 0.525}, {"member": "Bi", "note": "Its own record lists a doubt.", "r²SCAN+rVV10": 0.806, "rev-vdW-DF2": 0.688, "PBEsol": 0.644, "HSE06": 0.871}], "agreement": {"margin": 0.02, "all methods": {"on_each_member's_sign": {"agree": 35, "disagree": 0, "too_close_to_tell": 1}, "on_each_pair's_order": {"agree": 488, "disagree": 107, "too_close_to_tell": 33}}, "PBEsol against rev-vdW-DF2": {"on_each_member's_sign": {"agree": 35, "disagree": 0}, "on_each_pair's_order": {"agree": 537, "disagree": 25, "too_close_to_tell": 33}, "mean_difference": 0.0241, "mean_absolute_difference_as_percent_of_the_mean_size": 8.3, "mean_absolute_difference_in_changes_between_members_as_percent_of_their_mean_size": 14.1}, "r²SCAN+rVV10 against rev-vdW-DF2": {"on_each_member's_sign": {"agree": 34, "disagree": 0}, "on_each_pair's_order": {"agree": 494, "disagree": 35, "too_close_to_tell": 32}, "mean_difference": -0.0195, "mean_absolute_difference_as_percent_of_the_mean_size": 18.1, "mean_absolute_difference_in_changes_between_members_as_percent_of_their_mean_size": 32.5}, "HSE06 against rev-vdW-DF2": {"on_each_member's_sign": {"agree": 33, "disagree": 0, "too_close_to_tell": 1}, "on_each_pair's_order": {"agree": 465, "disagree": 70, "too_close_to_tell": 26}, "mean_difference": 0.0035, "mean_absolute_difference_as_percent_of_the_mean_size": 26.4, "mean_absolute_difference_in_changes_between_members_as_percent_of_their_mean_size": 44.4}}}, {"quantity": "barrier for hopping, in any other direction, in eV", "methods_and_checks": ["Plane-wave PAW in the DFT code. Sites and paths were searched on a learned potential that was corrected to each member's first method, and were converged in every semilocal one, while any hybrid's values are single points. A barrier for hopping is the highest saddle on the lowest route that was found from the adatom's lowest site to a copy of it, less that site's energy. On flat faces, mostly of metals, r²SCAN+rVV10's barriers have a median error of 26% against 87 measurements, which misses our mark of 20%. Only 9 of them weren't on metals."], "members": [{"member": "H", "note": "Its own record lists a doubt.", "r²SCAN+rVV10": 2.29, "rev-vdW-DF2": 2.16, "PBEsol": 2.045, "HSE06": 2.35}, {"member": "C", "note": "Its own record lists a doubt, and the adatom is only metastable on the surface. A rearranged structure has an adsorption energy of -4.95 eV in r²SCAN+rVV10.", "r²SCAN+rVV10": 2.939, "rev-vdW-DF2": 3.113, "PBEsol": 2.704, "HSE06": 3.085}, {"member": "O", "note": "Its own record lists a doubt.", "r²SCAN+rVV10": 1.266, "rev-vdW-DF2": 1.388, "PBEsol": 1.641, "HSE06": 1.251}, {"member": "F", "rev-vdW-DF2": 2.134, "PBEsol": 2.175}, {"member": "Na", "note": "Its own record lists a doubt.", "r²SCAN+rVV10": 0.902, "rev-vdW-DF2": 0.829, "PBEsol": 0.83, "HSE06": 0.84}, {"member": "Mg", "note": "Its own record lists a doubt, and the adatom is only metastable on the surface. A rearranged structure has an adsorption energy of -2.79 eV in r²SCAN+rVV10.", "r²SCAN+rVV10": 1.223, "rev-vdW-DF2": 1.051, "PBEsol": 1.113, "HSE06": 1.094}, {"member": "Al", "note": "Its own record lists a doubt, and the adatom is only metastable on the surface. A rearranged structure has an adsorption energy of -4.78 eV in r²SCAN+rVV10.", "rev-vdW-DF2": 1.471, "PBEsol": 1.419}, {"member": "Si", "note": "Its own record lists a doubt, and the adatom is only metastable on the surface. A rearranged structure has an adsorption energy of -5.79 eV in r²SCAN+rVV10.", "r²SCAN+rVV10": 2.079, "rev-vdW-DF2": 2.085, "PBEsol": 1.882, "HSE06": 2.224}, {"member": "P", "note": "Its own record lists a doubt.", "rev-vdW-DF2": 2.08}, {"member": "S", "note": "Its own record lists a doubt.", "r²SCAN+rVV10": 1.388, "rev-vdW-DF2": 1.663, "PBEsol": 1.812, "HSE06": 1.556}, {"member": "Cl", "r²SCAN+rVV10": 1.607, "rev-vdW-DF2": 1.331, "PBEsol": 1.379, "HSE06": 1.606}, {"member": "Ti", "note": "Its own record lists a doubt, and the adatom is only metastable on the surface. A rearranged structure has an adsorption energy of -6.04 eV in r²SCAN+rVV10.", "r²SCAN+rVV10": 2.725, "rev-vdW-DF2": 3.265, "PBEsol": 3.158, "HSE06": 2.572}, {"member": "V", "note": "Its own record lists a doubt, and the adatom is only metastable on the surface. A rearranged structure has an adsorption energy of -4.89 eV in r²SCAN+rVV10.", "r²SCAN+rVV10": 2.051, "rev-vdW-DF2": 2.488, "PBEsol": 2.546, "HSE06": 1.867}, {"member": "Cr", "note": "Its own record lists a doubt, and the adatom is only metastable on the surface. A rearranged structure has an adsorption energy of -2.85 eV in r²SCAN+rVV10.", "r²SCAN+rVV10": 1.225, "rev-vdW-DF2": 1.372, "PBEsol": 1.369, "HSE06": 1.221}, {"member": "Mn", "note": "Its own record lists a doubt, and the adatom is only metastable on the surface. A rearranged structure has an adsorption energy of -3.11 eV in r²SCAN+rVV10.", "r²SCAN+rVV10": 1.479, "rev-vdW-DF2": 1.389, "PBEsol": 1.496, "HSE06": 1.348}, {"member": "Fe", "note": "Its own record lists a doubt, and the adatom is only metastable on the surface. A rearranged structure has an adsorption energy of -3.82 eV in r²SCAN+rVV10.", "r²SCAN+rVV10": 1.444, "rev-vdW-DF2": 1.312, "PBEsol": 1.36, "HSE06": 1.639}, {"member": "Ni", "note": "Its own record lists a doubt.", "r²SCAN+rVV10": 1.362, "rev-vdW-DF2": 1.49, "PBEsol": 1.44, "HSE06": 1.345}, {"member": "Cu", "note": "Its own record lists a doubt.", "r²SCAN+rVV10": 1.284, "rev-vdW-DF2": 1.018, "PBEsol": 1.113, "HSE06": 1.102}, {"member": "Zn", "note": "Its own record lists a doubt, and the adatom is only metastable on the surface.", "r²SCAN+rVV10": 0.921, "rev-vdW-DF2": 0.7, "PBEsol": 0.875, "HSE06": 0.798}, {"member": "Ga", "note": "Its own record lists a doubt.", "r²SCAN+rVV10": 1.1, "rev-vdW-DF2": 0.998, "PBEsol": 0.989, "HSE06": 1.132}, {"member": "Ge", "note": "Its own record lists a doubt, and the adatom is only metastable on the surface. A rearranged structure has an adsorption energy of -3.52 eV in r²SCAN+rVV10.", "r²SCAN+rVV10": 1.622, "rev-vdW-DF2": 1.705, "PBEsol": 1.544, "HSE06": 1.802}, {"member": "Y", "note": "Its own record lists a doubt, and the adatom is only metastable on the surface. A rearranged structure has an adsorption energy of -6.55 eV in r²SCAN+rVV10.", "r²SCAN+rVV10": 2.892, "rev-vdW-DF2": 2.979, "PBEsol": 2.952, "HSE06": 2.968}, {"member": "Zr", "note": "Its own record lists a doubt, and the adatom is only metastable on the surface. A rearranged structure has an adsorption energy of -7.21 eV in r²SCAN+rVV10.", "r²SCAN+rVV10": 3.511, "rev-vdW-DF2": 3.96, "PBEsol": 3.895, "HSE06": 3.584}, {"member": "Nb", "note": "Its own record lists a doubt, and the adatom is only metastable on the surface. A rearranged structure has an adsorption energy of -6.10 eV in r²SCAN+rVV10.", "r²SCAN+rVV10": 3.155, "rev-vdW-DF2": 3.899, "PBEsol": 3.907, "HSE06": 3.044}, {"member": "Mo", "note": "Its own record lists a doubt, and the adatom is only metastable on the surface. A rearranged structure has an adsorption energy of -3.50 eV in r²SCAN+rVV10.", "r²SCAN+rVV10": 1.604, "rev-vdW-DF2": 2.311, "PBEsol": 2.376, "HSE06": 1.414}, {"member": "Ru", "note": "Its own record lists a doubt, and the adatom is only metastable on the surface. A rearranged structure has an adsorption energy of -3.09 eV in r²SCAN+rVV10.", "r²SCAN+rVV10": 1.035, "rev-vdW-DF2": 1.302, "PBEsol": 1.406, "HSE06": 1.033}, {"member": "Rh", "note": "Its own record lists a doubt.", "r²SCAN+rVV10": 0.977, "rev-vdW-DF2": 1.129, "PBEsol": 1.172, "HSE06": 0.954}, {"member": "Pd", "r²SCAN+rVV10": 0.693, "rev-vdW-DF2": 0.732, "PBEsol": 0.734, "HSE06": 0.702}, {"member": "Ag", "r²SCAN+rVV10": 0.663, "rev-vdW-DF2": 0.521, "PBEsol": 0.616, "HSE06": 0.564}, {"member": "In", "note": "Its own record lists a doubt.", "r²SCAN+rVV10": 0.949, "rev-vdW-DF2": 0.826, "PBEsol": 0.816, "HSE06": 0.843}, {"member": "Sn", "note": "Its own record lists a doubt.", "r²SCAN+rVV10": 1.4, "rev-vdW-DF2": 1.451, "PBEsol": 1.421, "HSE06": 1.576}, {"member": "Sb", "note": "Its own record lists a doubt.", "r²SCAN+rVV10": 1.618, "rev-vdW-DF2": 1.586, "PBEsol": 1.593, "HSE06": 1.817}, {"member": "Re", "note": "Its own record lists a doubt, and the adatom is only metastable on the surface. A rearranged structure has an adsorption energy of -3.54 eV in r²SCAN+rVV10.", "r²SCAN+rVV10": 1.895, "rev-vdW-DF2": 2.639, "PBEsol": 2.78, "HSE06": 1.638}, {"member": "Ir", "note": "Its own record lists a doubt.", "r²SCAN+rVV10": 1.504, "rev-vdW-DF2": 1.726, "PBEsol": 1.777, "HSE06": 1.669}, {"member": "Pt", "r²SCAN+rVV10": 1.481, "rev-vdW-DF2": 1.386, "PBEsol": 1.442, "HSE06": 1.683}, {"member": "Au", "r²SCAN+rVV10": 0.774, "rev-vdW-DF2": 0.66, "PBEsol": 0.719, "HSE06": 0.641}, {"member": "Pb", "note": "Its own record lists a doubt.", "r²SCAN+rVV10": 1.15, "rev-vdW-DF2": 1.258, "PBEsol": 1.255, "HSE06": 1.26}, {"member": "Bi", "note": "Its own record lists a doubt.", "r²SCAN+rVV10": 1.379, "rev-vdW-DF2": 1.432, "PBEsol": 1.43, "HSE06": 1.472}], "agreement": {"margin": 0.02, "all methods": {"on_each_member's_sign": {"agree": 37, "disagree": 0}, "on_each_pair's_order": {"agree": 555, "disagree": 91, "too_close_to_tell": 20}}, "PBEsol against rev-vdW-DF2": {"on_each_member's_sign": {"agree": 37, "disagree": 0}, "on_each_pair's_order": {"agree": 618, "disagree": 23, "too_close_to_tell": 25}, "mean_difference": 0.0114, "mean_absolute_difference_as_percent_of_the_mean_size": 4.6, "mean_absolute_difference_in_changes_between_members_as_percent_of_their_mean_size": 12.6}, "r²SCAN+rVV10 against rev-vdW-DF2": {"on_each_member's_sign": {"agree": 35, "disagree": 0}, "on_each_pair's_order": {"agree": 523, "disagree": 49, "too_close_to_tell": 23}, "mean_difference": -0.102, "mean_absolute_difference_as_percent_of_the_mean_size": 12.7, "mean_absolute_difference_in_changes_between_members_as_percent_of_their_mean_size": 31.5}, "HSE06 against rev-vdW-DF2": {"on_each_member's_sign": {"agree": 35, "disagree": 0}, "on_each_pair's_order": {"agree": 521, "disagree": 56, "too_close_to_tell": 18}, "mean_difference": -0.0989, "mean_absolute_difference_as_percent_of_the_mean_size": 13.1, "mean_absolute_difference_in_changes_between_members_as_percent_of_their_mean_size": 35.9}}}, {"quantity": "adsorption energy, in eV", "methods_and_checks": ["Plane-wave PAW in the DFT code. Sites and paths were searched on a learned potential that was corrected to each member's first method, and were converged in every semilocal one, while any hybrid's values are single points. An adsorption energy is from the clean slab and the free atom, and is negative where the atom binds. Against 26 measured adsorption energies of metal atoms, nearly all on metals, r²SCAN+rVV10's median error is 26% (0.53 eV; always guessing the measured median gives 15%), and it binds too strongly in 21. That misses our mark of 10%."], "members": [{"member": "H", "note": "Its own record lists a doubt.", "r²SCAN+rVV10": -2.999, "rev-vdW-DF2": -3.016, "PBEsol": -2.921, "HSE06+D3(BJ)": -2.928}, {"member": "B", "note": "Its own record lists a doubt, and the adatom is only metastable on the surface. A rearranged structure has an adsorption energy of -7.02 eV in r²SCAN+rVV10.", "r²SCAN+rVV10": -4.905, "rev-vdW-DF2": -4.862, "PBEsol": -5.01, "HSE06+D3(BJ)": -4.846}, {"member": "C", "note": "Its own record lists a doubt, and the adatom is only metastable on the surface. A rearranged structure has an adsorption energy of -4.95 eV in r²SCAN+rVV10.", "r²SCAN+rVV10": -4.842, "rev-vdW-DF2": -5.348, "PBEsol": -5.35, "HSE06+D3(BJ)": -4.861}, {"member": "N", "note": "Its own record lists a doubt, and the adatom is only metastable on the surface. A rearranged structure has an adsorption energy of -3.21 eV in r²SCAN+rVV10.", "r²SCAN+rVV10": -2.281, "rev-vdW-DF2": -2.851, "PBEsol": -3.012, "HSE06+D3(BJ)": -2.197}, {"member": "O", "note": "Its own record lists a doubt.", "r²SCAN+rVV10": -3.268, "rev-vdW-DF2": -3.528, "PBEsol": -3.867, "HSE06+D3(BJ)": -3.124}, {"member": "F", "r²SCAN+rVV10": -3.955, "rev-vdW-DF2": -3.879, "PBEsol": -3.943, "HSE06+D3(BJ)": -3.735}, {"member": "Na", "note": "Its own record lists a doubt.", "r²SCAN+rVV10": -1.754, "rev-vdW-DF2": -1.649, "PBEsol": -1.589, "HSE06+D3(BJ)": -1.669}, {"member": "Mg", "note": "Its own record lists a doubt, and the adatom is only metastable on the surface. A rearranged structure has an adsorption energy of -2.79 eV in r²SCAN+rVV10.", "r²SCAN+rVV10": -1.844, "rev-vdW-DF2": -1.622, "PBEsol": -1.656, "HSE06+D3(BJ)": -1.762}, {"member": "Al", "note": "Its own record lists a doubt, and the adatom is only metastable on the surface. A rearranged structure has an adsorption energy of -4.78 eV in r²SCAN+rVV10.", "r²SCAN+rVV10": -3.089, "rev-vdW-DF2": -2.898, "PBEsol": -2.955, "HSE06+D3(BJ)": -3.039}, {"member": "Si", "note": "Its own record lists a doubt, and the adatom is only metastable on the surface. A rearranged structure has an adsorption energy of -5.79 eV in r²SCAN+rVV10.", "r²SCAN+rVV10": -3.587, "rev-vdW-DF2": -3.672, "PBEsol": -3.684, "HSE06+D3(BJ)": -3.699}, {"member": "P", "note": "Its own record lists a doubt.", "r²SCAN+rVV10": -2.875, "rev-vdW-DF2": -2.958, "PBEsol": -3.049, "HSE06+D3(BJ)": -2.993}, {"member": "S", "note": "Its own record lists a doubt.", "r²SCAN+rVV10": -3.304, "rev-vdW-DF2": -3.382, "PBEsol": -3.555, "HSE06+D3(BJ)": -3.399}, {"member": "Cl", "r²SCAN+rVV10": -2.937, "rev-vdW-DF2": -2.648, "PBEsol": -2.684, "HSE06+D3(BJ)": -2.861}, {"member": "Ti", "note": "Its own record lists a doubt, and the adatom is only metastable on the surface. A rearranged structure has an adsorption energy of -6.04 eV in r²SCAN+rVV10.", "r²SCAN+rVV10": -4.363, "rev-vdW-DF2": -4.852, "PBEsol": -4.958, "HSE06+D3(BJ)": -4.1}, {"member": "V", "note": "Its own record lists a doubt, and the adatom is only metastable on the surface. A rearranged structure has an adsorption energy of -4.89 eV in r²SCAN+rVV10.", "r²SCAN+rVV10": -3.54, "rev-vdW-DF2": -3.893, "PBEsol": -3.938, "HSE06+D3(BJ)": -3.233}, {"member": "Cr", "note": "Its own record lists a doubt, and the adatom is only metastable on the surface. A rearranged structure has an adsorption energy of -2.85 eV in r²SCAN+rVV10.", "r²SCAN+rVV10": -2.215, "rev-vdW-DF2": -2.33, "PBEsol": -2.296, "HSE06+D3(BJ)": -2.178}, {"member": "Mn", "note": "Its own record lists a doubt, and the adatom is only metastable on the surface. A rearranged structure has an adsorption energy of -3.11 eV in r²SCAN+rVV10.", "r²SCAN+rVV10": -2.509, "rev-vdW-DF2": -2.327, "PBEsol": -2.517, "HSE06+D3(BJ)": -2.239}, {"member": "Fe", "note": "Its own record lists a doubt, and the adatom is only metastable on the surface. A rearranged structure has an adsorption energy of -3.82 eV in r²SCAN+rVV10.", "r²SCAN+rVV10": -2.874, "rev-vdW-DF2": -2.643, "PBEsol": -2.845, "HSE06+D3(BJ)": -2.544}, {"member": "Co", "note": "Its own record lists a doubt, and the adatom is only metastable on the surface. A rearranged structure has an adsorption energy of -3.40 eV in r²SCAN+rVV10.", "r²SCAN+rVV10": -2.801, "rev-vdW-DF2": -2.761, "PBEsol": -3.177, "HSE06+D3(BJ)": -2.376}, {"member": "Ni", "note": "Its own record lists a doubt.", "r²SCAN+rVV10": -2.781, "rev-vdW-DF2": -3.026, "PBEsol": -3.27, "HSE06+D3(BJ)": -2.474}, {"member": "Cu", "note": "Its own record lists a doubt.", "r²SCAN+rVV10": -2.539, "rev-vdW-DF2": -2.193, "PBEsol": -2.387, "HSE06+D3(BJ)": -2.144}, {"member": "Zn", "note": "Its own record lists a doubt, and the adatom is only metastable on the surface.", "r²SCAN+rVV10": -1.203, "rev-vdW-DF2": -0.843, "PBEsol": -1.026, "HSE06+D3(BJ)": -1.1}, {"member": "Ga", "note": "Its own record lists a doubt.", "r²SCAN+rVV10": -2.514, "rev-vdW-DF2": -2.325, "PBEsol": -2.394, "HSE06+D3(BJ)": -2.461}, {"member": "Ge", "note": "Its own record lists a doubt, and the adatom is only metastable on the surface. A rearranged structure has an adsorption energy of -3.52 eV in r²SCAN+rVV10.", "r²SCAN+rVV10": -3.034, "rev-vdW-DF2": -3.102, "PBEsol": -3.136, "HSE06+D3(BJ)": -3.105}, {"member": "Y", "note": "Its own record lists a doubt, and the adatom is only metastable on the surface. A rearranged structure has an adsorption energy of -6.55 eV in r²SCAN+rVV10.", "r²SCAN+rVV10": -5.009, "rev-vdW-DF2": -4.995, "PBEsol": -5.084, "HSE06+D3(BJ)": -4.91}, {"member": "Zr", "note": "Its own record lists a doubt, and the adatom is only metastable on the surface. A rearranged structure has an adsorption energy of -7.21 eV in r²SCAN+rVV10.", "r²SCAN+rVV10": -5.425, "rev-vdW-DF2": -6.035, "PBEsol": -6.144, "HSE06+D3(BJ)": -5.579}, {"member": "Nb", "note": "Its own record lists a doubt, and the adatom is only metastable on the surface. A rearranged structure has an adsorption energy of -6.10 eV in r²SCAN+rVV10.", "r²SCAN+rVV10": -4.758, "rev-vdW-DF2": -5.467, "PBEsol": -5.445, "HSE06+D3(BJ)": -4.667}, {"member": "Mo", "note": "Its own record lists a doubt, and the adatom is only metastable on the surface. A rearranged structure has an adsorption energy of -3.50 eV in r²SCAN+rVV10.", "r²SCAN+rVV10": -2.613, "rev-vdW-DF2": -3.339, "PBEsol": -3.341, "HSE06+D3(BJ)": -2.581}, {"member": "Ru", "note": "Its own record lists a doubt, and the adatom is only metastable on the surface. A rearranged structure has an adsorption energy of -3.09 eV in r²SCAN+rVV10.", "r²SCAN+rVV10": -2.984, "rev-vdW-DF2": -3.31, "PBEsol": -3.66, "HSE06+D3(BJ)": -2.758}, {"member": "Rh", "note": "Its own record lists a doubt.", "r²SCAN+rVV10": -3.145, "rev-vdW-DF2": -3.424, "PBEsol": -3.759, "HSE06+D3(BJ)": -2.839}, {"member": "Pd", "r²SCAN+rVV10": -2.952, "rev-vdW-DF2": -2.71, "PBEsol": -2.878, "HSE06+D3(BJ)": -2.517}, {"member": "Ag", "r²SCAN+rVV10": -1.7, "rev-vdW-DF2": -1.459, "PBEsol": -1.547, "HSE06+D3(BJ)": -1.518}, {"member": "In", "note": "Its own record lists a doubt.", "r²SCAN+rVV10": -2.321, "rev-vdW-DF2": -2.147, "PBEsol": -2.144, "HSE06+D3(BJ)": -2.293}, {"member": "Sn", "note": "Its own record lists a doubt.", "r²SCAN+rVV10": -2.839, "rev-vdW-DF2": -2.887, "PBEsol": -2.865, "HSE06+D3(BJ)": -2.943}, {"member": "Sb", "note": "Its own record lists a doubt.", "r²SCAN+rVV10": -2.364, "rev-vdW-DF2": -2.444, "PBEsol": -2.424, "HSE06+D3(BJ)": -2.511}, {"member": "Hf", "note": "Its own record lists a doubt, and the adatom is only metastable on the surface. A rearranged structure has an adsorption energy of -7.89 eV in r²SCAN+rVV10.", "r²SCAN+rVV10": -5.8, "rev-vdW-DF2": -5.951, "PBEsol": -6.174, "HSE06+D3(BJ)": -5.565}, {"member": "Ta", "note": "Its own record lists a doubt, and the adatom is only metastable on the surface. A rearranged structure has an adsorption energy of -7.60 eV in r²SCAN+rVV10.", "r²SCAN+rVV10": -6.119, "rev-vdW-DF2": -6.28, "PBEsol": -6.537, "HSE06+D3(BJ)": -5.899}, {"member": "W", "note": "Its own record lists a doubt, and the adatom is only metastable on the surface. A rearranged structure has an adsorption energy of -4.75 eV in r²SCAN+rVV10.", "r²SCAN+rVV10": -4.197, "rev-vdW-DF2": -4.961, "PBEsol": -4.929, "HSE06+D3(BJ)": -4.079}, {"member": "Re", "note": "Its own record lists a doubt, and the adatom is only metastable on the surface. A rearranged structure has an adsorption energy of -3.54 eV in r²SCAN+rVV10.", "r²SCAN+rVV10": -3.261, "rev-vdW-DF2": -3.683, "PBEsol": -4.003, "HSE06+D3(BJ)": -2.859}, {"member": "Os", "note": "Its own record lists a doubt, and the adatom is only metastable on the surface. A rearranged structure has an adsorption energy of -4.08 eV in r²SCAN+rVV10.", "r²SCAN+rVV10": -3.329, "rev-vdW-DF2": -4.003, "PBEsol": -4.441, "HSE06+D3(BJ)": -3.121}, {"member": "Ir", "note": "Its own record lists a doubt.", "r²SCAN+rVV10": -3.779, "rev-vdW-DF2": -3.96, "PBEsol": -4.204, "HSE06+D3(BJ)": -3.557}, {"member": "Pt", "r²SCAN+rVV10": -4.079, "rev-vdW-DF2": -4.038, "PBEsol": -4.233, "HSE06+D3(BJ)": -3.81}, {"member": "Au", "r²SCAN+rVV10": -2.296, "rev-vdW-DF2": -1.998, "PBEsol": -2.114, "HSE06+D3(BJ)": -1.999}, {"member": "Pb", "note": "Its own record lists a doubt.", "r²SCAN+rVV10": -2.599, "rev-vdW-DF2": -2.697, "PBEsol": -2.651, "HSE06+D3(BJ)": -2.744}, {"member": "Bi", "note": "Its own record lists a doubt.", "r²SCAN+rVV10": -2.099, "rev-vdW-DF2": -2.272, "PBEsol": -2.208, "HSE06+D3(BJ)": -2.302}], "agreement": {"margin": 0.02, "all methods": {"on_each_member's_sign": {"agree": 45, "disagree": 0}, "on_each_pair's_order": {"agree": 848, "disagree": 124, "too_close_to_tell": 18}}, "rev-vdW-DF2 against r²SCAN+rVV10": {"on_each_member's_sign": {"agree": 45, "disagree": 0}, "on_each_pair's_order": {"agree": 902, "disagree": 71, "too_close_to_tell": 17}, "mean_difference": -0.111, "mean_absolute_difference_as_percent_of_the_mean_size": 7.9, "mean_absolute_difference_in_changes_between_members_as_percent_of_their_mean_size": 29.0}, "PBEsol against r²SCAN+rVV10": {"on_each_member's_sign": {"agree": 45, "disagree": 0}, "on_each_pair's_order": {"agree": 903, "disagree": 75, "too_close_to_tell": 12}, "mean_difference": -0.229, "mean_absolute_difference_as_percent_of_the_mean_size": 9.7, "mean_absolute_difference_in_changes_between_members_as_percent_of_their_mean_size": 32.2}, "HSE06+D3(BJ) against r²SCAN+rVV10": {"on_each_member's_sign": {"agree": 45, "disagree": 0}, "on_each_pair's_order": {"agree": 918, "disagree": 51, "too_close_to_tell": 21}, "mean_difference": 0.124, "mean_absolute_difference_as_percent_of_the_mean_size": 5.4, "mean_absolute_difference_in_changes_between_members_as_percent_of_their_mean_size": 16.1}}}]}